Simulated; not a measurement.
{"material": "Cu on β-Ga₂O₃(100)", "family": "contacts to zinc oxide and gallium oxide", "design": {"semiconductor": "beta-Ga2O3", "face": "(100)", "contact": "Cu"}, "name": "Cu on β-Ga₂O₃(100)", "semiconductor": "beta-Ga2O3", "semiconductor_face": "(100)", "contact": "Cu", "contact_structure": "fcc", "contact_space_group": "Fm-3m", "spin": "none, so any magnetic order is left out", "terminating_element": null, "segregated_element": null, "method": "Periodic cells of alternating semiconductor and contact, each with two interfaces and its own orientation of the contact, which takes the strain. The learned potential PET-MAD chose each cell's endings and arrangement. The DFT code then relaxed all but the semiconductor's middle in r²SCAN (PAW, 480 eV). A barrier joins r²SCAN's Fermi level to the bulk's HSE06 band edges through the electrostatic potential in that middle. It and the interface energy are means of the cell's two interfaces. The interface energy is against the bulk semiconductor and the strained contact, whose strain energy is the learned potential's, at the chemical potentials given, which are in the middle of any range that is left free, and against the pure element for any added atoms. That with no reservoir has each cell at the potentials that favour it least, of those that the two crystals allow. A relaxation has settled once its forces are under 0.12 eV/Å and the next step promises under 0.03 eV, or once they are under 0.35 eV/Å and two steps have gained under 0.03 eV.", "check_against_measurements": {"summary": "This method failed its comparison with measurements on such contacts. Against published electron barriers of 28 contacts on ZnO and β-Ga₂O₃, it was 0.57 eV off (root mean square), and 0.28 eV too low on average. The difference between two contacts was 0.75 eV off, which is worse than the 0.25 eV of predicting none, as it makes barriers vary with the metal far more than measured ones do. Compounds and interface energies are unchecked. That comparison came before the search was made to favour stoichiometric faces, and a rerun of most of its cases was still worse than predicting none. The calculated gaps of ZnO and β-Ga₂O₃ are only 2.50 and 4.19 eV, against a measured 3.35 (as quoted in Allen's thesis, University of Canterbury, 2008) and 4.88 (as quoted by Mock et al., Physical Review B 96, 245205, 2017), so hole barriers are probably too low. So these values are this method's, and aren't known to be a real contact's.", "properties": {}}, "notes": ["every interface is clean and at 0 K; the search lets the outer 3 to 4 Å of each crystal mix, which for a reactive metal can take up most or all of the contact, as that may be only 11 Å thick", "the search is short and can miss the lowest arrangement, and the barriers have no image lowering or band bending", "the k-mesh is shifted to leave out the zone's centre, so states at a band's very edge aren't sampled; a negative barrier means that the Fermi level lies in the band, and its size is rough", "in choosing the cells, any more or less O than a stoichiometric face has was priced at whichever end of the semiconductor's range of chemical potentials favours it least"], "caution": "Some of these results are doubtful; see the notes after them.", "electron_barrier_eV": 0.49, "hole_barrier_eV": 3.7, "hse06_band_gap_eV": 4.19, "interface_energy_J_per_m2": 1.94, "interface_energy_with_no_reservoir_J_per_m2": 1.94, "values_are": "means over the cells", "cells_without_a_result": 0, "barrier_standard_error_eV": 0.16, "barrier_standard_error_is": "from the 0.27 eV by which such a contact's cells usually scatter", "chemical_potentials_against_the_elements_eV": {"Ga": -2.61, "O": -1.74, "Cu": 0.0}, "cells": [{"contact_face": "(111)", "contact_strains_percent": [0.7, -5.1], "area_angstrom2": 52.9, "formula": "Cu70Ga48O72", "electron_barrier_eV": 0.48, "hole_barrier_eV": 3.7, "interface_energy_J_per_m2": 1.87, "k_mesh": [4, 4, 1], "largest_force_eV_per_angstrom": 0.067, "relaxation_settled": true, "thickest_mixed_layer_angstrom": 0.0, "contact_atoms": 70, "contact_atoms_over_3.6_angstrom_from_the_semiconductors": 50, "structure_from_the_learned_potential": {"lattice_angstrom": [[3.038, 5.808, 0.0], [-6.077, 5.808, 0.0], [1.297, -2.027, 39.17]], "species": ["Cu", "Cu", "Cu", "Cu", "Cu", "Cu", "Cu", "Cu", "Cu", "Cu", "Cu", "Cu", "Cu", "Cu", "Cu", "Cu", "Cu", "Cu", "Cu", "Cu", "O", "O", "O", "O", "O", "O", "Ga", "Ga", "Ga", "Ga", "Ga", "Ga", "O", "O", "O", "O", "O", "O", "Ga", "Ga", "Ga", "Ga", "Ga", "Ga", "O", "O", "O", "O", "O", "O", "O", "O", "O", "O", "O", "O", "Ga", "Ga", "Ga", "Ga", "Ga", "Ga", "O", "O", "O", "O", "O", "O", "Ga", "Ga", "Ga", "Ga", "Ga", "Ga", "O", "O", "O", "O", "O", "O", "O", "O", "O", "O", "O", "O", "Ga", "Ga", "Ga", "Ga", "Ga", "Ga", "O", "O", "O", "O", "O", "O", "Ga", "Ga", "Ga", "Ga", "Ga", "Ga", "O", "O", "O", "O", "O", "O", "O", "O", "O", "O", "O", "O", "Ga", "Ga", "Ga", "Ga", "Ga", "Ga", "O", "O", "O", "O", "O", "O", "Ga", "Ga", "Ga", "Ga", "Ga", "Ga", "O", "O", "O", "O", "O", "O", "Cu", "Cu", "Cu", "Cu", "Cu", "Cu", "Cu", "Cu", "Cu", "Cu", "Cu", "Cu", "Cu", "Cu", "Cu", "Cu", "Cu", "Cu", "Cu", "Cu", "Cu", "Cu", "Cu", "Cu", "Cu", "Cu", "Cu", "Cu", "Cu", "Cu", "Cu", "Cu", "Cu", "Cu", "Cu", "Cu", "Cu", "Cu", "Cu", "Cu", "Cu", "Cu", "Cu", "Cu", "Cu", "Cu", "Cu", "Cu", "Cu", "Cu"], "cartesian_positions_angstrom": [[-1.119, 9.689, -15.489], [1.908, 6.777, -15.459], [-1.702, 3.303, -15.462], [-3.563, 10.251, -15.435], [-0.528, 7.34, -15.435], [-4.749, 6.2, -15.419], [0.732, 2.707, -15.365], [-2.94, 7.914, -15.357], [0.093, 5.013, -15.327], [-2.311, 5.609, -15.318], [-3.079, 2.926, -13.502], [-0.052, 0.013, -13.453], [-2.466, 9.315, -13.42], [-0.66, 2.327, -13.404], [0.57, 6.42, -13.371], [-3.708, 5.218, -13.357], [1.196, 4.09, -13.225], [-4.31, 7.536, -13.223], [-1.836, 7.003, -13.198], [-1.276, 4.633, -13.188], [-1.548, 7.415, -11.036], [-4.542, 7.447, -11.023], [-1.494, 4.249, -11.006], [1.503, 4.221, -10.999], [-1.507, 1.644, -11.009], [-1.524, 10.027, -10.974], [-3.04, 2.928, -10.855], [-3.038, 8.746, -10.788], [-0.002, 2.923, -10.784], [1.521, 5.844, -10.045], [-4.554, 5.838, -10.038], [-1.516, 5.84, -10.015], [0.001, 0.056, -9.024], [0.009, 5.865, -9.015], [-3.041, 5.867, -9.013], [-3.037, 2.902, -8.938], [-3.041, 8.712, -8.896], [0.004, 2.903, -8.894], [-1.508, 8.74, -7.853], [-1.529, 2.927, -7.852], [1.52, 2.932, -7.827], [-3.036, 11.561, -7.042], [-3.037, 5.752, -7.038], [0.001, 5.753, -7.038], [-1.52, 4.547, -7.019], [-4.554, 4.547, -7.012], [1.522, 4.551, -7.0], [-1.514, 7.152, -6.905], [1.519, 7.151, -6.902], [-4.557, 7.146, -6.896], [-3.036, 5.96, -5.069], [0.001, 0.153, -5.069], [-0.002, 5.961, -5.068], [-3.038, 8.578, -4.931], [0.0, 2.77, -4.931], [0.0, 8.578, -4.931], [-1.519, 7.369, -4.864], [-4.557, 7.369, -4.864], [-1.519, 1.561, -4.864], [-3.038, 4.38, -4.054], [-3.038, 10.188, -4.054], [0.0, 4.38, -4.054], [-1.519, 4.423, -3.02], [-4.557, 4.423, -3.02], [1.519, 4.423, -3.02], [-1.519, 7.234, -2.931], [-4.557, 7.234, -2.931], [1.519, 7.234, -2.931], [0.0, 7.276, -1.897], [-3.038, 7.276, -1.897], [0.0, 1.469, -1.897], [-1.519, 4.288, -1.087], [-1.519, 10.096, -1.087], [1.519, 4.288, -1.087], [0.0, 3.079, -1.02], [-3.038, 3.079, -1.02], [-3.038, 8.886, -1.02], [0.0, 5.69, -0.913], [-3.038, 5.69, -0.913], [-3.038, 11.498, -0.913], [-1.519, 4.504, 0.913], [-4.557, 4.504, 0.913], [1.519, 4.504, 0.913], [-1.519, 7.116, 1.02], [-4.557, 7.116, 1.02], [1.519, 7.116, 1.02], [0.0, 5.907, 1.087], [-3.038, 5.907, 1.087], [0.0, 0.099, 1.087], [-1.519, 2.918, 1.897], [-1.519, 8.726, 1.897], [1.519, 2.918, 1.897], [0.0, 2.961, 2.931], [-3.038, 2.961, 2.931], [-3.038, 8.769, 2.931], [0.0, 5.772, 3.02], [-3.038, 5.772, 3.02], [-3.038, 11.58, 3.02], [1.519, 5.814, 4.054], [-1.519, 5.814, 4.054], [-4.557, 5.814, 4.054], [0.0, 2.826, 4.864], [0.0, 8.634, 4.864], [-3.038, 8.634, 4.864], [-4.557, 7.424, 4.931], [-1.519, 1.616, 4.931], [-1.519, 7.424, 4.931], [1.52, 4.234, 5.07], [-1.521, 4.234, 5.07], [-1.517, 10.042, 5.069], [0.0, 3.048, 6.896], [-3.043, 3.043, 6.905], [-3.037, 8.852, 6.902], [-3.041, 11.451, 7.004], [-0.004, 5.647, 7.014], [-3.037, 5.648, 7.022], [-4.559, 4.442, 7.038], [-1.521, 4.442, 7.039], [1.516, 4.442, 7.042], [0.0, 1.456, 7.827], [-0.012, 7.263, 7.852], [-3.029, 7.269, 7.853], [-1.517, 1.481, 8.892], [-4.562, 7.291, 8.895], [-1.52, 7.288, 8.936], [-1.525, 10.134, 9.014], [-1.513, 4.324, 9.016], [1.519, 4.328, 9.026], [-3.039, 4.352, 10.017], [-0.001, 4.355, 10.045], [-3.037, 10.158, 10.044], [1.516, 7.256, 10.782], [-4.558, 7.271, 10.787], [-1.521, 7.263, 10.853], [0.007, 5.977, 10.976], [-3.046, 8.548, 11.003], [0.014, 0.165, 10.997], [-3.066, 5.942, 11.008], [-0.018, 2.742, 11.025], [0.026, 8.581, 11.033], [-3.327, 5.532, 13.192], [-2.767, 3.164, 13.204], [-5.802, 6.071, 13.223], [-0.295, 2.625, 13.234], [-2.141, 9.549, 13.362], [-0.9, 4.942, 13.37], [0.895, 6.652, 13.404], [-3.951, 7.831, 13.42], [1.522, 4.339, 13.453], [-1.526, 7.238, 13.501], [-4.696, 5.148, 15.324], [-2.294, 4.552, 15.329], [-1.666, 2.245, 15.354], [0.739, 1.644, 15.378], [0.146, 3.96, 15.425], [1.997, 5.719, 15.431], [-1.039, 8.63, 15.435], [-2.9, 6.858, 15.467], [-3.473, 9.193, 15.462], [-0.445, 6.281, 15.488], [-0.599, 1.269, 17.487], [-1.21, 3.587, 17.476], [-3.629, 4.179, 17.477], [0.63, 5.318, 17.517], [-1.817, 5.896, 17.512], [-4.258, 6.486, 17.495], [0.024, 7.656, 17.501], [-2.408, 8.227, 17.513], [1.227, 2.996, 17.497], [-3.011, 10.559, 17.496], [-0.131, 2.616, 19.58], [-0.743, 4.932, 19.594], [-3.174, 5.518, 19.595], [1.08, 6.683, 19.586], [-1.348, 7.259, 19.587], [-3.777, 7.839, 19.586], [-2.563, 3.202, 19.579], [-1.956, 9.589, 19.584], [1.689, 4.354, 19.59], [-5.605, 6.103, 19.588], [0.322, 3.955, 21.697], [-0.291, 6.287, 21.671], [-2.708, 6.864, 21.687], [-1.487, 2.238, 21.662], [-0.896, 8.624, 21.656], [-3.333, 9.192, 21.675], [-2.096, 4.546, 21.698], [-4.532, 5.138, 21.679], [2.141, 5.716, 21.661], [0.953, 1.648, 21.679]]}, "structure_relaxed_in_r2scan": {"lattice_angstrom": [[3.038, 5.808, 0.0], [-6.077, 5.808, 0.0], [1.345, -2.166, 39.304]], "species": ["Cu", "Cu", "Cu", "Cu", "Cu", "Cu", "Cu", "Cu", "Cu", "Cu", "Cu", "Cu", "Cu", "Cu", "Cu", "Cu", "Cu", "Cu", "Cu", "Cu", "O", "O", "O", "O", "O", "O", "Ga", "Ga", "Ga", "Ga", "Ga", "Ga", "O", "O", "O", "O", "O", "O", "Ga", "Ga", "Ga", "Ga", "Ga", "Ga", "O", "O", "O", "O", "O", "O", "O", "O", "O", "O", "O", "O", "Ga", "Ga", "Ga", "Ga", "Ga", "Ga", "O", "O", "O", "O", "O", "O", "Ga", "Ga", "Ga", "Ga", "Ga", "Ga", "O", "O", "O", "O", "O", "O", "O", "O", "O", "O", "O", "O", "Ga", "Ga", "Ga", "Ga", "Ga", "Ga", "O", "O", "O", "O", "O", "O", "Ga", "Ga", "Ga", "Ga", "Ga", "Ga", "O", "O", "O", "O", "O", "O", "O", "O", "O", "O", "O", "O", "Ga", "Ga", "Ga", "Ga", "Ga", "Ga", "O", "O", "O", "O", "O", "O", "Ga", "Ga", "Ga", "Ga", "Ga", "Ga", "O", "O", "O", "O", "O", "O", "Cu", "Cu", "Cu", "Cu", "Cu", "Cu", "Cu", "Cu", "Cu", "Cu", "Cu", "Cu", "Cu", "Cu", "Cu", "Cu", "Cu", "Cu", "Cu", "Cu", "Cu", "Cu", "Cu", "Cu", "Cu", "Cu", "Cu", "Cu", "Cu", "Cu", "Cu", "Cu", "Cu", "Cu", "Cu", "Cu", "Cu", "Cu", "Cu", "Cu", "Cu", "Cu", "Cu", "Cu", "Cu", "Cu", "Cu", "Cu", "Cu", "Cu"], "cartesian_positions_angstrom": [[-1.112, 9.712, -15.543], [1.92, 6.806, -15.526], [-1.706, 3.326, -15.523], [-3.551, 10.28, -15.493], [-0.514, 7.376, -15.495], [-4.743, 6.227, -15.496], [0.736, 2.736, -15.456], [-2.929, 7.947, -15.441], [0.103, 5.044, -15.408], [-2.299, 5.64, -15.42], [-3.052, 2.939, -13.513], [-0.02, 0.029, -13.5], [-2.439, 9.327, -13.455], [-0.627, 2.347, -13.464], [0.6, 6.434, -13.433], [-3.675, 5.238, -13.441], [1.216, 4.101, -13.294], [-4.278, 7.56, -13.308], [-1.822, 7.009, -13.277], [-1.245, 4.652, -13.272], [-1.548, 7.418, -10.997], [-4.554, 7.446, -10.975], [-1.493, 4.234, -10.973], [1.505, 4.209, -10.955], [-1.515, 1.641, -10.948], [-1.53, 10.011, -10.921], [-3.041, 2.923, -10.834], [-3.04, 8.734, -10.773], [-0.005, 2.916, -10.768], [1.516, 5.834, -10.024], [-4.56, 5.832, -10.024], [-1.521, 5.832, -10.014], [-0.003, 0.046, -8.982], [-0.0, 5.853, -8.978], [-3.042, 5.855, -8.98], [-3.04, 2.902, -8.892], [-3.046, 8.706, -8.858], [0.002, 2.906, -8.855], [-1.514, 8.741, -7.843], [-1.531, 2.929, -7.84], [1.517, 2.932, -7.816], [-3.04, 11.553, -7.037], [-3.04, 5.745, -7.037], [-0.004, 5.746, -7.036], [-1.524, 4.537, -6.963], [-4.558, 4.538, -6.961], [1.518, 4.542, -6.95], [-1.518, 7.149, -6.871], [1.516, 7.148, -6.868], [-4.56, 7.144, -6.864], [-3.038, 5.968, -5.038], [-0.001, 0.16, -5.038], [-0.003, 5.968, -5.038], [-3.038, 8.578, -4.931], [0.0, 2.77, -4.931], [0.0, 8.578, -4.931], [-1.519, 7.369, -4.864], [-4.557, 7.369, -4.864], [-1.519, 1.561, -4.864], [-3.038, 4.38, -4.054], [-3.038, 10.188, -4.054], [0.0, 4.38, -4.054], [-1.519, 4.423, -3.02], [-4.557, 4.423, -3.02], [1.519, 4.423, -3.02], [-1.519, 7.234, -2.931], [-4.557, 7.234, -2.931], [1.519, 7.234, -2.931], [0.0, 7.276, -1.897], [-3.038, 7.276, -1.897], [0.0, 1.469, -1.897], [-1.519, 4.288, -1.087], [-1.519, 10.096, -1.087], [1.519, 4.288, -1.087], [0.0, 3.079, -1.02], [-3.038, 3.079, -1.02], [-3.038, 8.886, -1.02], [0.0, 5.69, -0.913], [-3.038, 5.69, -0.913], [-3.038, 11.498, -0.913], [-1.519, 4.504, 0.913], [-4.557, 4.504, 0.913], [1.519, 4.504, 0.913], [-1.519, 7.116, 1.02], [-4.557, 7.116, 1.02], [1.519, 7.116, 1.02], [0.0, 5.907, 1.087], [-3.038, 5.907, 1.087], [0.0, 0.099, 1.087], [-1.519, 2.918, 1.897], [-1.519, 8.726, 1.897], [1.519, 2.918, 1.897], [0.0, 2.961, 2.931], [-3.038, 2.961, 2.931], [-3.038, 8.769, 2.931], [0.0, 5.772, 3.02], [-3.038, 5.772, 3.02], [-3.038, 11.58, 3.02], [1.519, 5.814, 4.054], [-1.519, 5.814, 4.054], [-4.557, 5.814, 4.054], [0.0, 2.826, 4.864], [0.0, 8.634, 4.864], [-3.038, 8.634, 4.864], [-4.557, 7.424, 4.931], [-1.519, 1.616, 4.931], [-1.519, 7.424, 4.931], [1.519, 4.227, 5.036], [-1.522, 4.227, 5.037], [-1.518, 10.035, 5.036], [0.0, 3.052, 6.861], [-3.042, 3.046, 6.868], [-3.037, 8.855, 6.866], [-3.04, 11.461, 6.946], [-0.003, 5.658, 6.957], [-3.037, 5.658, 6.96], [-4.557, 4.45, 7.032], [-1.521, 4.451, 7.033], [1.517, 4.45, 7.034], [-0.001, 1.455, 7.812], [-0.011, 7.262, 7.839], [-3.031, 7.266, 7.839], [-1.516, 1.489, 8.852], [-4.564, 7.289, 8.853], [-1.521, 7.293, 8.89], [-1.523, 10.151, 8.973], [-1.519, 4.342, 8.975], [1.518, 4.343, 8.977], [-3.041, 4.365, 10.008], [-0.002, 4.366, 10.019], [-3.04, 10.171, 10.018], [1.516, 7.272, 10.765], [-4.558, 7.282, 10.767], [-1.521, 7.273, 10.834], [0.009, 5.994, 10.914], [-3.047, 8.558, 10.944], [0.006, 0.179, 10.95], [-3.072, 5.962, 10.967], [-0.011, 2.751, 10.968], [0.024, 8.588, 10.99], [-3.361, 5.541, 13.256], [-2.785, 3.185, 13.258], [-5.823, 6.092, 13.272], [-0.329, 2.633, 13.296], [-2.172, 9.566, 13.411], [-0.934, 4.955, 13.429], [0.867, 6.673, 13.434], [-3.982, 7.845, 13.454], [1.488, 4.356, 13.483], [-1.555, 7.254, 13.499], [-4.715, 5.158, 15.385], [-2.313, 4.561, 15.404], [-1.684, 2.254, 15.42], [0.727, 1.657, 15.441], [0.132, 3.974, 15.48], [1.977, 5.73, 15.472], [-1.06, 8.635, 15.475], [-2.906, 6.876, 15.508], [-3.494, 9.204, 15.507], [-0.462, 6.298, 15.526], [-0.597, 1.245, 17.546], [-1.208, 3.564, 17.538], [-3.632, 4.153, 17.535], [0.631, 5.302, 17.566], [-1.814, 5.877, 17.56], [-4.253, 6.463, 17.546], [0.024, 7.635, 17.557], [-2.409, 8.209, 17.564], [1.227, 2.977, 17.552], [-3.012, 10.539, 17.547], [-0.116, 2.573, 19.639], [-0.721, 4.891, 19.642], [-3.157, 5.476, 19.645], [1.096, 6.641, 19.647], [-1.331, 7.217, 19.637], [-3.76, 7.796, 19.637], [-2.552, 3.158, 19.641], [-1.944, 9.546, 19.642], [1.709, 4.312, 19.641], [-5.59, 6.061, 19.646], [0.359, 3.892, 21.749], [-0.258, 6.218, 21.726], [-2.676, 6.8, 21.738], [-1.457, 2.169, 21.726], [-0.864, 8.552, 21.718], [-3.298, 9.123, 21.735], [-2.064, 4.481, 21.746], [-4.498, 5.069, 21.733], [2.176, 5.645, 21.721], [0.981, 1.582, 21.739]]}}, {"contact_face": "(111)", "contact_strains_percent": [0.7, -5.1], "area_angstrom2": 52.9, "formula": "Cu70Ga48O72", "electron_barrier_eV": 0.69, "hole_barrier_eV": 3.5, "interface_energy_J_per_m2": 1.87, "k_mesh": [4, 4, 1], "largest_force_eV_per_angstrom": 0.118, "relaxation_settled": true, "thickest_mixed_layer_angstrom": 0.0, "contact_atoms": 70, "contact_atoms_over_3.6_angstrom_from_the_semiconductors": 50, "structure_from_the_learned_potential": {"lattice_angstrom": [[3.038, 5.808, 0.0], [-6.077, 5.808, 0.0], [-1.848, -1.45, 39.172]], "species": ["Cu", "Cu", "Cu", "Cu", "Cu", "Cu", "Cu", "Cu", "Cu", "Cu", "Cu", "Cu", "Cu", "Cu", "Cu", "Cu", "Cu", "Cu", "Cu", "Cu", "O", "O", "O", "O", "O", "O", "Ga", "Ga", "Ga", "Ga", "Ga", "Ga", "O", "O", "O", "O", "O", "O", "Ga", "Ga", "Ga", "Ga", "Ga", "Ga", "O", "O", "O", "O", "O", "O", "O", "O", "O", "O", "O", "O", "Ga", "Ga", "Ga", "Ga", "Ga", "Ga", "O", "O", "O", "O", "O", "O", "Ga", "Ga", "Ga", "Ga", "Ga", "Ga", "O", "O", "O", "O", "O", "O", "O", "O", "O", "O", "O", "O", "Ga", "Ga", "Ga", "Ga", "Ga", "Ga", "O", "O", "O", "O", "O", "O", "Ga", "Ga", "Ga", "Ga", "Ga", "Ga", "O", "O", "O", "O", "O", "O", "O", "O", "O", "O", "O", "O", "Ga", "Ga", "Ga", "Ga", "Ga", "Ga", "O", "O", "O", "O", "O", "O", "Ga", "Ga", "Ga", "Ga", "Ga", "Ga", "O", "O", "O", "O", "O", "O", "Cu", "Cu", "Cu", "Cu", "Cu", "Cu", "Cu", "Cu", "Cu", "Cu", "Cu", "Cu", "Cu", "Cu", "Cu", "Cu", "Cu", "Cu", "Cu", "Cu", "Cu", "Cu", "Cu", "Cu", "Cu", "Cu", "Cu", "Cu", "Cu", "Cu", "Cu", "Cu", "Cu", "Cu", "Cu", "Cu", "Cu", "Cu", "Cu", "Cu", "Cu", "Cu", "Cu", "Cu", "Cu", "Cu", "Cu", "Cu", "Cu", "Cu"], "cartesian_positions_angstrom": [[-1.984, 7.737, -15.484], [1.066, 4.842, -15.463], [-4.439, 8.312, -15.471], [-2.577, 10.086, -15.434], [-1.392, 5.416, -15.422], [0.458, 7.174, -15.425], [-0.802, 3.099, -15.382], [-3.205, 3.698, -15.346], [-3.832, 6.007, -15.325], [-0.157, 0.796, -15.319], [-3.066, 8.701, -13.502], [-0.015, 5.792, -13.452], [0.585, 3.479, -13.432], [-0.647, 8.109, -13.394], [-2.439, 6.4, -13.369], [2.397, 5.198, -13.36], [-1.835, 4.083, -13.23], [-1.265, 1.722, -13.219], [-4.305, 4.624, -13.198], [-4.863, 6.992, -13.189], [-4.585, 7.414, -11.034], [-1.504, 1.638, -11.02], [-1.493, 10.057, -11.008], [-1.535, 4.221, -11.0], [-1.507, 7.452, -11.012], [1.514, 4.218, -10.969], [-3.04, 8.738, -10.855], [0.002, 2.938, -10.788], [-3.039, 2.924, -10.783], [-1.517, 5.844, -10.045], [1.523, 5.837, -10.034], [-4.555, 5.837, -10.013], [-0.001, 5.863, -9.023], [-3.028, 5.863, -9.015], [-0.002, 0.058, -9.01], [-3.038, 8.71, -8.937], [-0.005, 2.905, -8.896], [-3.034, 2.904, -8.893], [1.529, 2.931, -7.855], [-1.53, 8.734, -7.852], [-1.518, 2.931, -7.826], [0.001, 5.752, -7.041], [-3.038, 5.753, -7.038], [-3.037, 11.56, -7.037], [-4.558, 4.546, -7.018], [1.522, 4.546, -7.014], [-1.518, 4.551, -7.0], [-4.552, 7.152, -6.904], [-1.521, 7.15, -6.901], [1.519, 7.145, -6.896], [-3.04, 5.961, -5.067], [0.003, 0.153, -5.068], [0.001, 5.961, -5.068], [-3.038, 8.578, -4.931], [0.0, 2.77, -4.931], [0.0, 8.578, -4.931], [-1.519, 7.369, -4.864], [-4.557, 7.369, -4.864], [-1.519, 1.561, -4.864], [-3.038, 4.38, -4.054], [-3.038, 10.188, -4.054], [0.0, 4.38, -4.054], [-1.519, 4.423, -3.02], [-4.557, 4.423, -3.02], [1.519, 4.423, -3.02], [-1.519, 7.234, -2.931], [-4.557, 7.234, -2.931], [1.519, 7.234, -2.931], [0.0, 7.276, -1.897], [-3.038, 7.276, -1.897], [0.0, 1.469, -1.897], [-1.519, 4.288, -1.087], [-1.519, 10.096, -1.087], [1.519, 4.288, -1.087], [0.0, 3.079, -1.02], [-3.038, 3.079, -1.02], [-3.038, 8.886, -1.02], [0.0, 5.69, -0.913], [-3.038, 5.69, -0.913], [-3.038, 11.498, -0.913], [-1.519, 4.504, 0.913], [-4.557, 4.504, 0.913], [1.519, 4.504, 0.913], [-1.519, 7.116, 1.02], [-4.557, 7.116, 1.02], [1.519, 7.116, 1.02], [0.0, 5.907, 1.087], [-3.038, 5.907, 1.087], [0.0, 0.099, 1.087], [-1.519, 2.918, 1.897], [-1.519, 8.726, 1.897], [1.519, 2.918, 1.897], [0.0, 2.961, 2.931], [-3.038, 2.961, 2.931], [-3.038, 8.769, 2.931], [0.0, 5.772, 3.02], [-3.038, 5.772, 3.02], [-3.038, 11.58, 3.02], [1.519, 5.814, 4.054], [-1.519, 5.814, 4.054], [-4.557, 5.814, 4.054], [0.0, 2.826, 4.864], [0.0, 8.634, 4.864], [-3.038, 8.634, 4.864], [-4.557, 7.424, 4.931], [-1.519, 1.616, 4.931], [-1.519, 7.424, 4.931], [1.522, 4.234, 5.069], [-1.52, 4.234, 5.069], [-1.521, 10.042, 5.069], [-3.037, 3.048, 6.897], [0.002, 3.043, 6.902], [-3.042, 8.85, 6.905], [-0.002, 5.641, 7.003], [-3.041, 5.646, 7.015], [-3.037, 11.454, 7.021], [-4.559, 4.442, 7.038], [1.518, 4.441, 7.039], [-1.521, 4.441, 7.042], [0.0, 7.263, 7.826], [-3.048, 7.262, 7.854], [0.01, 1.46, 7.854], [-1.515, 7.288, 8.893], [1.515, 7.289, 8.894], [-4.558, 7.288, 8.935], [-1.514, 10.132, 9.012], [1.512, 4.327, 9.015], [-1.517, 4.328, 9.025], [-3.038, 10.162, 10.015], [-3.039, 4.355, 10.039], [0.002, 4.349, 10.046], [-1.523, 7.255, 10.784], [1.518, 7.269, 10.785], [-4.558, 7.261, 10.852], [-3.031, 5.975, 10.972], [-0.01, 2.738, 11.007], [0.014, 5.973, 10.999], [-0.027, 0.134, 11.009], [-0.017, 8.552, 11.022], [-3.012, 8.582, 11.031], [-2.758, 8.996, 13.194], [2.759, 5.556, 13.2], [-0.282, 8.456, 13.227], [0.288, 6.094, 13.231], [0.891, 3.777, 13.364], [-3.945, 4.979, 13.366], [-0.904, 2.067, 13.403], [-2.134, 6.696, 13.423], [-1.531, 4.384, 13.454], [-4.558, 7.287, 13.501], [-1.386, 9.379, 15.326], [-3.789, 9.976, 15.325], [1.66, 6.475, 15.353], [-0.744, 7.075, 15.379], [-0.151, 4.758, 15.422], [-2.002, 3.001, 15.431], [-5.043, 5.898, 15.436], [-3.181, 7.67, 15.469], [-2.61, 5.333, 15.464], [0.44, 2.439, 15.485], [-0.634, 3.401, 17.515], [0.594, 7.451, 17.489], [-0.029, 1.065, 17.501], [-3.673, 6.3, 17.514], [1.206, 5.133, 17.472], [-2.454, 10.349, 17.477], [-3.072, 3.968, 17.498], [-4.264, 8.631, 17.511], [-1.823, 8.042, 17.498], [-1.231, 5.722, 17.495], [-1.09, 2.038, 19.589], [0.126, 6.106, 19.578], [2.553, 5.522, 19.578], [-4.131, 4.939, 19.585], [0.741, 3.787, 19.589], [-2.906, 9.012, 19.595], [-0.479, 8.428, 19.596], [-4.734, 7.267, 19.587], [-2.301, 6.687, 19.585], [-1.695, 4.363, 19.588], [1.47, 6.491, 21.675], [-0.319, 4.758, 21.677], [-3.975, 9.993, 21.697], [-1.558, 9.4, 21.702], [0.283, 2.426, 21.659], [-3.362, 7.661, 21.673], [-0.948, 7.082, 21.685], [-5.202, 5.902, 21.661], [-2.756, 5.324, 21.66], [-2.159, 3.003, 21.678]]}, "structure_relaxed_in_r2scan": {"lattice_angstrom": [[3.038, 5.808, 0.0], [-6.077, 5.808, 0.0], [-1.918, -1.331, 39.294]], "species": ["Cu", "Cu", "Cu", "Cu", "Cu", "Cu", "Cu", "Cu", "Cu", "Cu", "Cu", "Cu", "Cu", "Cu", "Cu", "Cu", "Cu", "Cu", "Cu", "Cu", "O", "O", "O", "O", "O", "O", "Ga", "Ga", "Ga", "Ga", "Ga", "Ga", "O", "O", "O", "O", "O", "O", "Ga", "Ga", "Ga", "Ga", "Ga", "Ga", "O", "O", "O", "O", "O", "O", "O", "O", "O", "O", "O", "O", "Ga", "Ga", "Ga", "Ga", "Ga", "Ga", "O", "O", "O", "O", "O", "O", "Ga", "Ga", "Ga", "Ga", "Ga", "Ga", "O", "O", "O", "O", "O", "O", "O", "O", "O", "O", "O", "O", "Ga", "Ga", "Ga", "Ga", "Ga", "Ga", "O", "O", "O", "O", "O", "O", "Ga", "Ga", "Ga", "Ga", "Ga", "Ga", "O", "O", "O", "O", "O", "O", "O", "O", "O", "O", "O", "O", "Ga", "Ga", "Ga", "Ga", "Ga", "Ga", "O", "O", "O", "O", "O", "O", "Ga", "Ga", "Ga", "Ga", "Ga", "Ga", "O", "O", "O", "O", "O", "O", "Cu", "Cu", "Cu", "Cu", "Cu", "Cu", "Cu", "Cu", "Cu", "Cu", "Cu", "Cu", "Cu", "Cu", "Cu", "Cu", "Cu", "Cu", "Cu", "Cu", "Cu", "Cu", "Cu", "Cu", "Cu", "Cu", "Cu", "Cu", "Cu", "Cu", "Cu", "Cu", "Cu", "Cu", "Cu", "Cu", "Cu", "Cu", "Cu", "Cu", "Cu", "Cu", "Cu", "Cu", "Cu", "Cu", "Cu", "Cu", "Cu", "Cu"], "cartesian_positions_angstrom": [[-1.971, 7.724, -15.538], [1.074, 4.822, -15.52], [-4.41, 8.303, -15.518], [-2.571, 10.062, -15.497], [-1.373, 5.401, -15.49], [0.467, 7.157, -15.483], [-0.778, 3.084, -15.457], [-3.195, 3.681, -15.442], [-3.818, 5.99, -15.422], [-0.147, 0.779, -15.406], [-3.062, 8.7, -13.504], [-0.021, 5.794, -13.487], [0.584, 3.477, -13.463], [-0.643, 8.116, -13.445], [-2.443, 6.396, -13.44], [2.398, 5.198, -13.427], [-1.842, 4.072, -13.321], [-1.256, 1.725, -13.293], [-4.293, 4.627, -13.285], [-4.871, 6.982, -13.276], [-4.595, 7.433, -10.995], [-1.516, 1.65, -10.976], [-1.491, 10.057, -10.967], [-1.53, 4.221, -10.943], [-1.506, 7.462, -10.943], [1.504, 4.221, -10.917], [-3.04, 8.746, -10.854], [-0.004, 2.943, -10.772], [-3.042, 2.935, -10.768], [-1.522, 5.848, -10.023], [1.516, 5.846, -10.022], [-4.56, 5.848, -10.016], [-0.003, 5.864, -8.975], [-3.04, 5.864, -8.974], [-0.004, 0.057, -8.974], [-3.041, 8.718, -8.898], [-0.008, 2.906, -8.853], [-3.034, 2.914, -8.851], [1.528, 2.937, -7.846], [-1.532, 8.741, -7.846], [-1.52, 2.937, -7.814], [-0.001, 5.748, -7.038], [-3.041, 5.749, -7.037], [-3.039, 11.555, -7.038], [-4.562, 4.54, -6.959], [1.519, 4.539, -6.953], [-1.52, 4.546, -6.941], [-4.555, 7.154, -6.866], [-1.523, 7.154, -6.863], [1.517, 7.148, -6.857], [-3.041, 5.97, -5.032], [0.001, 0.161, -5.033], [-0.001, 5.969, -5.033], [-3.038, 8.578, -4.931], [0.0, 2.77, -4.931], [0.0, 8.578, -4.931], [-1.519, 7.369, -4.864], [-4.557, 7.369, -4.864], [-1.519, 1.561, -4.864], [-3.038, 4.38, -4.054], [-3.038, 10.188, -4.054], [0.0, 4.38, -4.054], [-1.519, 4.423, -3.02], [-4.557, 4.423, -3.02], [1.519, 4.423, -3.02], [-1.519, 7.234, -2.931], [-4.557, 7.234, -2.931], [1.519, 7.234, -2.931], [0.0, 7.276, -1.897], [-3.038, 7.276, -1.897], [0.0, 1.469, -1.897], [-1.519, 4.288, -1.087], [-1.519, 10.096, -1.087], [1.519, 4.288, -1.087], [0.0, 3.079, -1.02], [-3.038, 3.079, -1.02], [-3.038, 8.886, -1.02], [0.0, 5.69, -0.913], [-3.038, 5.69, -0.913], [-3.038, 11.498, -0.913], [-1.519, 4.504, 0.913], [-4.557, 4.504, 0.913], [1.519, 4.504, 0.913], [-1.519, 7.116, 1.02], [-4.557, 7.116, 1.02], [1.519, 7.116, 1.02], [0.0, 5.907, 1.087], [-3.038, 5.907, 1.087], [0.0, 0.099, 1.087], [-1.519, 2.918, 1.897], [-1.519, 8.726, 1.897], [1.519, 2.918, 1.897], [0.0, 2.961, 2.931], [-3.038, 2.961, 2.931], [-3.038, 8.769, 2.931], [0.0, 5.772, 3.02], [-3.038, 5.772, 3.02], [-3.038, 11.58, 3.02], [1.519, 5.814, 4.054], [-1.519, 5.814, 4.054], [-4.557, 5.814, 4.054], [0.0, 2.826, 4.864], [0.0, 8.634, 4.864], [-3.038, 8.634, 4.864], [-4.557, 7.424, 4.931], [-1.519, 1.616, 4.931], [-1.519, 7.424, 4.931], [1.523, 4.225, 5.032], [-1.518, 4.225, 5.033], [-1.52, 10.033, 5.033], [-3.035, 3.047, 6.855], [0.005, 3.042, 6.862], [-3.039, 8.85, 6.864], [0.003, 5.649, 6.938], [-3.037, 5.657, 6.949], [-3.032, 11.463, 6.956], [-4.554, 4.448, 7.035], [1.524, 4.446, 7.034], [-1.517, 4.447, 7.035], [0.005, 7.257, 7.81], [-3.045, 7.258, 7.842], [0.016, 1.454, 7.844], [-1.509, 7.288, 8.848], [1.518, 7.28, 8.848], [-4.552, 7.284, 8.895], [-1.512, 10.135, 8.97], [1.523, 4.328, 8.969], [-1.514, 4.328, 8.97], [-3.033, 10.151, 10.009], [-3.032, 4.344, 10.017], [0.006, 4.343, 10.017], [-1.512, 7.247, 10.764], [1.527, 7.256, 10.766], [-4.552, 7.252, 10.851], [-3.018, 5.969, 10.912], [-0.008, 2.73, 10.937], [0.015, 5.968, 10.94], [-0.026, 0.132, 10.961], [-0.001, 8.539, 10.967], [-2.995, 8.566, 10.988], [-2.731, 8.975, 13.252], [2.767, 5.522, 13.267], [-0.27, 8.423, 13.278], [0.315, 6.076, 13.294], [0.915, 3.749, 13.414], [-3.925, 4.949, 13.413], [-0.884, 2.031, 13.433], [-2.112, 6.669, 13.44], [-1.506, 4.352, 13.469], [-4.54, 7.255, 13.488], [-1.375, 9.358, 15.386], [-3.78, 9.955, 15.396], [1.672, 6.456, 15.421], [-0.743, 7.052, 15.432], [-0.147, 4.736, 15.466], [-1.988, 2.982, 15.465], [-5.028, 5.884, 15.478], [-3.186, 7.643, 15.498], [-2.595, 5.316, 15.499], [0.45, 2.414, 15.519], [-0.64, 3.409, 17.56], [0.584, 7.466, 17.537], [-0.034, 1.076, 17.554], [-3.677, 6.309, 17.561], [1.194, 5.146, 17.528], [-2.46, 10.364, 17.529], [-3.074, 3.979, 17.54], [-4.273, 8.64, 17.557], [-1.837, 8.054, 17.538], [-1.238, 5.732, 17.544], [-1.11, 2.071, 19.638], [0.106, 6.138, 19.632], [2.536, 5.555, 19.63], [-4.145, 4.973, 19.632], [0.716, 3.818, 19.638], [-2.926, 9.043, 19.639], [-0.497, 8.46, 19.638], [-4.753, 7.299, 19.635], [-2.319, 6.72, 19.631], [-1.715, 4.396, 19.635], [1.444, 6.549, 21.732], [-0.358, 4.816, 21.731], [-4.01, 10.046, 21.74], [-1.587, 9.456, 21.741], [0.245, 2.486, 21.709], [-3.399, 7.718, 21.717], [-0.978, 7.136, 21.733], [-5.234, 5.963, 21.713], [-2.792, 5.386, 21.711], [-2.194, 3.063, 21.725]]}}, {"contact_face": "(110)", "contact_strains_percent": [4.0, -6.2], "area_angstrom2": 52.9, "formula": "Cu60Ga48O72", "electron_barrier_eV": 0.29, "hole_barrier_eV": 3.9, "interface_energy_J_per_m2": 2.06, "k_mesh": [6, 4, 1], "largest_force_eV_per_angstrom": 0.081, "relaxation_settled": true, "thickest_mixed_layer_angstrom": 0.0, "contact_atoms": 60, "contact_atoms_over_3.6_angstrom_from_the_semiconductors": 44, "structure_from_the_learned_potential": {"lattice_angstrom": [[0.0, 5.808, 0.0], [-9.115, 0.0, 0.0], [-0.864, 2.512, 37.685]], "species": ["Cu", "Cu", "Cu", "Cu", "Cu", "Cu", "Cu", "Cu", "Cu", "Cu", "Cu", "Cu", "Cu", "Cu", "Cu", "Cu", "Cu", "Cu", "O", "O", "O", "O", "O", "Ga", "O", "Ga", "Ga", "Ga", "Ga", "Ga", "O", "O", "O", "O", "O", "O", "Ga", "Ga", "Ga", "Ga", "Ga", "Ga", "O", "O", "O", "O", "O", "O", "O", "O", "O", "O", "O", "O", "Ga", "Ga", "Ga", "Ga", "Ga", "Ga", "O", "O", "O", "O", "O", "O", "Ga", "Ga", "Ga", "Ga", "Ga", "Ga", "O", "O", "O", "O", "O", "O", "O", "O", "O", "O", "O", "O", "Ga", "Ga", "Ga", "Ga", "Ga", "Ga", "O", "O", "O", "O", "O", "O", "Ga", "Ga", "Ga", "Ga", "Ga", "Ga", "O", "O", "O", "O", "O", "O", "O", "O", "O", "O", "O", "O", "Ga", "Ga", "Ga", "Ga", "Ga", "Ga", "O", "O", "O", "O", "O", "O", "Ga", "Ga", "Ga", "Ga", "Ga", "O", "Ga", "O", "O", "O", "O", "O", "Cu", "Cu", "Cu", "Cu", "Cu", "Cu", "Cu", "Cu", "Cu", "Cu", "Cu", "Cu", "Cu", "Cu", "Cu", "Cu", "Cu", "Cu", "Cu", "Cu", "Cu", "Cu", "Cu", "Cu", "Cu", "Cu", "Cu", "Cu", "Cu", "Cu", "Cu", "Cu", "Cu", "Cu", "Cu", "Cu", "Cu", "Cu", "Cu", "Cu", "Cu", "Cu"], "cartesian_positions_angstrom": [[-3.743, 2.869, -15.698], [-8.3, 2.871, -15.674], [-2.233, 4.802, -15.612], [-0.694, 0.932, -15.605], [-6.776, 4.792, -15.604], [-5.266, 0.948, -15.602], [-1.461, 2.872, -14.383], [-7.513, 0.9, -14.368], [-2.969, 0.899, -14.363], [-4.534, 4.833, -14.359], [-9.078, 4.832, -14.336], [-6.024, 2.871, -14.343], [-3.73, 2.887, -13.283], [-8.303, 2.828, -13.249], [-0.787, 0.983, -13.053], [-2.178, 4.755, -13.053], [-5.209, 0.954, -13.054], [-6.841, 4.79, -13.051], [-4.641, 1.542, -11.085], [-1.481, 1.612, -11.067], [-7.524, 4.311, -11.062], [-1.528, 4.25, -11.031], [-7.581, 1.729, -10.997], [-3.04, 2.889, -10.852], [-4.583, 4.14, -10.935], [-9.118, 2.98, -10.82], [-6.076, 2.928, -10.732], [-7.584, 0.102, -10.06], [-1.513, 0.039, -10.029], [-4.569, -0.032, -10.039], [-3.042, 0.058, -9.037], [-9.099, 0.064, -9.035], [-6.083, 0.062, -9.014], [-3.034, 2.867, -8.945], [-9.113, 2.94, -8.924], [-6.082, 2.898, -8.856], [-1.523, 2.932, -7.863], [-4.538, 2.925, -7.841], [-7.611, 2.938, -7.82], [-3.037, 5.76, -7.045], [-0.001, 5.758, -7.043], [-6.076, 5.75, -7.041], [-1.522, 4.553, -7.038], [-4.546, 4.55, -7.025], [-7.602, 4.555, -6.994], [-1.516, 1.346, -6.918], [-4.547, 1.338, -6.9], [-7.607, 1.341, -6.899], [-3.033, 0.152, -5.075], [-0.008, 0.153, -5.073], [-6.073, 0.152, -5.076], [-3.038, 2.77, -4.931], [0.0, 2.77, -4.931], [-6.076, 2.77, -4.931], [-1.519, 1.561, -4.864], [-7.596, 1.561, -4.864], [-4.557, 1.561, -4.864], [-3.038, 4.38, -4.054], [0.0, 4.38, -4.054], [-6.076, 4.38, -4.054], [-1.519, 4.423, -3.02], [-7.596, 4.423, -3.02], [-4.557, 4.423, -3.02], [-1.519, 1.426, -2.931], [-7.596, 1.426, -2.931], [-4.557, 1.426, -2.931], [0.0, 1.469, -1.897], [-6.076, 1.469, -1.897], [-3.038, 1.469, -1.897], [-1.519, 4.288, -1.087], [-7.596, 4.288, -1.087], [-4.557, 4.288, -1.087], [0.0, 3.079, -1.02], [-6.076, 3.079, -1.02], [-3.038, 3.079, -1.02], [0.0, 5.69, -0.913], [-6.076, 5.69, -0.913], [-3.038, 5.69, -0.913], [-1.519, 4.504, 0.913], [-7.596, 4.504, 0.913], [-4.557, 4.504, 0.913], [-1.519, 1.308, 1.02], [-7.596, 1.308, 1.02], [-4.557, 1.308, 1.02], [0.0, 0.099, 1.087], [-6.076, 0.099, 1.087], [-3.038, 0.099, 1.087], [-1.519, 2.918, 1.897], [-7.596, 2.918, 1.897], [-4.557, 2.918, 1.897], [0.0, 2.961, 2.931], [-6.076, 2.961, 2.931], [-3.038, 2.961, 2.931], [0.0, 5.772, 3.02], [-6.076, 5.772, 3.02], [-3.038, 5.772, 3.02], [-7.596, 0.006, 4.054], [-4.557, 0.006, 4.054], [-1.519, 0.006, 4.054], [0.0, 2.826, 4.864], [-6.076, 2.826, 4.864], [-3.038, 2.826, 4.864], [-7.596, 1.616, 4.931], [-4.557, 1.616, 4.931], [-1.519, 1.616, 4.931], [-7.598, 4.235, 5.076], [-4.549, 4.233, 5.073], [-1.524, 4.235, 5.076], [-6.065, 3.044, 6.901], [-0.01, 3.048, 6.9], [-3.04, 3.04, 6.918], [-6.07, 5.639, 6.998], [-0.011, 5.644, 7.027], [-3.036, 5.639, 7.041], [-7.597, 4.444, 7.041], [-4.558, 4.436, 7.043], [-1.52, 4.435, 7.045], [-6.061, 1.448, 7.823], [-0.019, 1.462, 7.841], [-3.035, 1.454, 7.863], [-7.591, 1.484, 8.858], [-4.559, 1.444, 8.925], [-1.524, 1.516, 8.942], [-7.589, 4.322, 9.014], [-4.569, 4.319, 9.035], [-1.514, 4.326, 9.038], [-9.102, 4.419, 10.042], [-3.042, 4.347, 10.033], [-6.086, 4.284, 10.059], [-7.598, 1.459, 10.734], [-4.558, 1.405, 10.822], [-9.092, 0.247, 10.939], [-1.52, 1.498, 10.848], [-6.093, 2.657, 10.994], [-3.026, 0.134, 11.035], [-6.147, 0.074, 11.06], [-3.075, 2.768, 11.064], [-9.035, 2.84, 11.08], [-8.458, 3.429, 13.055], [-2.376, 5.433, 13.055], [-6.825, 5.401, 13.055], [-3.768, 3.399, 13.058], [-5.36, 1.55, 13.252], [-0.82, 1.491, 13.282], [-7.64, 1.512, 14.342], [-4.585, 5.358, 14.34], [-1.579, 3.483, 14.36], [-0.015, 5.357, 14.362], [-6.149, 3.481, 14.368], [-3.086, 1.511, 14.385], [-8.395, 3.436, 15.606], [-6.886, 5.4, 15.606], [-2.314, 5.389, 15.614], [-3.853, 3.452, 15.609], [-5.362, 1.513, 15.678], [-0.804, 1.516, 15.698], [-0.038, 5.375, 16.929], [-4.599, 5.381, 16.92], [-1.571, 3.454, 16.933], [-7.641, 1.512, 16.93], [-6.129, 3.458, 16.929], [-3.086, 1.514, 16.933], [-8.401, 3.443, 18.192], [-3.845, 3.446, 18.189], [-0.807, 1.511, 18.218], [-6.882, 5.386, 18.19], [-5.368, 1.516, 18.207], [-2.324, 5.385, 18.193], [-7.645, 1.509, 19.497], [-3.087, 1.509, 19.494], [-0.044, 5.378, 19.481], [-6.126, 3.452, 19.496], [-4.605, 5.384, 19.469], [-1.567, 3.448, 19.497], [-6.885, 5.383, 20.756], [-2.324, 5.381, 20.753], [-8.396, 3.438, 20.757], [-5.373, 1.521, 20.758], [-3.84, 3.441, 20.752], [-0.811, 1.514, 20.767]]}, "structure_relaxed_in_r2scan": {"lattice_angstrom": [[0.0, 5.808, 0.0], [-9.115, 0.0, 0.0], [-0.799, 2.506, 37.738]], "species": ["Cu", "Cu", "Cu", "Cu", "Cu", "Cu", "Cu", "Cu", "Cu", "Cu", "Cu", "Cu", "Cu", "Cu", "Cu", "Cu", "Cu", "Cu", "O", "O", "O", "O", "O", "Ga", "O", "Ga", "Ga", "Ga", "Ga", "Ga", "O", "O", "O", "O", "O", "O", "Ga", "Ga", "Ga", "Ga", "Ga", "Ga", "O", "O", "O", "O", "O", "O", "O", "O", "O", "O", "O", "O", "Ga", "Ga", "Ga", "Ga", "Ga", "Ga", "O", "O", "O", "O", "O", "O", "Ga", "Ga", "Ga", "Ga", "Ga", "Ga", "O", "O", "O", "O", "O", "O", "O", "O", "O", "O", "O", "O", "Ga", "Ga", "Ga", "Ga", "Ga", "Ga", "O", "O", "O", "O", "O", "O", "Ga", "Ga", "Ga", "Ga", "Ga", "Ga", "O", "O", "O", "O", "O", "O", "O", "O", "O", "O", "O", "O", "Ga", "Ga", "Ga", "Ga", "Ga", "Ga", "O", "O", "O", "O", "O", "O", "Ga", "Ga", "Ga", "Ga", "Ga", "O", "Ga", "O", "O", "O", "O", "O", "Cu", "Cu", "Cu", "Cu", "Cu", "Cu", "Cu", "Cu", "Cu", "Cu", "Cu", "Cu", "Cu", "Cu", "Cu", "Cu", "Cu", "Cu", "Cu", "Cu", "Cu", "Cu", "Cu", "Cu", "Cu", "Cu", "Cu", "Cu", "Cu", "Cu", "Cu", "Cu", "Cu", "Cu", "Cu", "Cu", "Cu", "Cu", "Cu", "Cu", "Cu", "Cu"], "cartesian_positions_angstrom": [[-3.78, 2.88, -15.724], [-8.333, 2.887, -15.72], [-2.271, 4.814, -15.658], [-0.725, 0.95, -15.641], [-6.819, 4.809, -15.628], [-5.296, 0.958, -15.617], [-1.493, 2.889, -14.413], [-7.536, 0.931, -14.372], [-2.993, 0.902, -14.386], [-4.57, 4.842, -14.361], [-9.113, 4.868, -14.367], [-6.053, 2.889, -14.35], [-3.729, 2.897, -13.307], [-8.362, 2.871, -13.296], [-0.828, 1.019, -13.073], [-2.177, 4.762, -13.081], [-5.252, 0.976, -13.067], [-6.861, 4.808, -13.076], [-4.648, 1.545, -11.033], [-1.483, 1.603, -11.015], [-7.5, 4.305, -11.012], [-1.522, 4.251, -10.994], [-7.555, 1.709, -10.906], [-3.035, 2.898, -10.88], [-4.59, 4.147, -10.881], [-9.099, 2.96, -10.857], [-6.07, 2.924, -10.7], [-7.572, 0.082, -10.019], [-1.51, 0.03, -10.008], [-4.57, -0.025, -10.014], [-3.041, 0.045, -8.992], [-9.098, 0.055, -8.987], [-6.072, 0.049, -8.952], [-3.034, 2.868, -8.925], [-9.106, 2.944, -8.911], [-6.073, 2.904, -8.808], [-1.517, 2.932, -7.88], [-4.523, 2.927, -7.832], [-7.616, 2.934, -7.82], [-3.032, 5.752, -7.04], [0.001, 5.748, -7.039], [-6.072, 5.735, -7.029], [-1.519, 4.538, -6.989], [-4.538, 4.537, -6.959], [-7.602, 4.539, -6.941], [-1.514, 1.348, -6.886], [-4.542, 1.336, -6.864], [-7.606, 1.339, -6.864], [-3.028, 0.16, -5.038], [-0.008, 0.16, -5.038], [-6.073, 0.16, -5.04], [-3.038, 2.77, -4.931], [0.0, 2.77, -4.931], [-6.076, 2.77, -4.931], [-1.519, 1.561, -4.864], [-7.596, 1.561, -4.864], [-4.557, 1.561, -4.864], [-3.038, 4.38, -4.054], [0.0, 4.38, -4.054], [-6.076, 4.38, -4.054], [-1.519, 4.423, -3.02], [-7.596, 4.423, -3.02], [-4.557, 4.423, -3.02], [-1.519, 1.426, -2.931], [-7.596, 1.426, -2.931], [-4.557, 1.426, -2.931], [0.0, 1.469, -1.897], [-6.076, 1.469, -1.897], [-3.038, 1.469, -1.897], [-1.519, 4.288, -1.087], [-7.596, 4.288, -1.087], [-4.557, 4.288, -1.087], [0.0, 3.079, -1.02], [-6.076, 3.079, -1.02], [-3.038, 3.079, -1.02], [0.0, 5.69, -0.913], [-6.076, 5.69, -0.913], [-3.038, 5.69, -0.913], [-1.519, 4.504, 0.913], [-7.596, 4.504, 0.913], [-4.557, 4.504, 0.913], [-1.519, 1.308, 1.02], [-7.596, 1.308, 1.02], [-4.557, 1.308, 1.02], [0.0, 0.099, 1.087], [-6.076, 0.099, 1.087], [-3.038, 0.099, 1.087], [-1.519, 2.918, 1.897], [-7.596, 2.918, 1.897], [-4.557, 2.918, 1.897], [0.0, 2.961, 2.931], [-6.076, 2.961, 2.931], [-3.038, 2.961, 2.931], [0.0, 5.772, 3.02], [-6.076, 5.772, 3.02], [-3.038, 5.772, 3.02], [-7.596, 0.006, 4.054], [-4.557, 0.006, 4.054], [-1.519, 0.006, 4.054], [0.0, 2.826, 4.864], [-6.076, 2.826, 4.864], [-3.038, 2.826, 4.864], [-7.596, 1.616, 4.931], [-4.557, 1.616, 4.931], [-1.519, 1.616, 4.931], [-7.599, 4.226, 5.039], [-4.55, 4.226, 5.038], [-1.529, 4.226, 5.038], [-6.066, 3.049, 6.862], [-0.015, 3.051, 6.863], [-3.044, 3.04, 6.885], [-6.07, 5.656, 6.939], [-0.02, 5.658, 6.958], [-3.039, 5.657, 6.988], [-7.601, 4.46, 7.028], [-4.559, 4.447, 7.038], [-1.526, 4.443, 7.039], [-6.058, 1.452, 7.818], [-0.035, 1.46, 7.831], [-3.041, 1.455, 7.878], [-7.6, 1.483, 8.807], [-4.567, 1.442, 8.909], [-1.525, 1.518, 8.923], [-7.601, 4.337, 8.95], [-4.576, 4.33, 8.985], [-1.518, 4.341, 8.99], [-9.104, 4.411, 10.012], [-3.048, 4.354, 10.005], [-6.101, 4.304, 10.017], [-7.604, 1.462, 10.698], [-4.574, 1.425, 10.854], [-9.084, 0.239, 10.879], [-1.524, 1.487, 10.878], [-6.118, 2.676, 10.904], [-3.038, 0.133, 10.991], [-6.174, 0.08, 11.01], [-3.077, 2.781, 11.012], [-9.026, 2.841, 11.03], [-8.431, 3.41, 13.062], [-2.39, 5.432, 13.076], [-6.823, 5.386, 13.072], [-3.74, 3.366, 13.068], [-5.322, 1.515, 13.291], [-0.84, 1.489, 13.304], [-7.632, 1.496, 14.346], [-4.573, 5.325, 14.361], [-1.577, 3.483, 14.382], [-0.001, 5.35, 14.356], [-6.15, 3.454, 14.367], [-3.078, 1.496, 14.408], [-8.393, 3.425, 15.612], [-6.87, 5.382, 15.624], [-2.303, 5.377, 15.652], [-3.85, 3.433, 15.636], [-5.356, 1.497, 15.714], [-0.795, 1.504, 15.72], [-0.023, 5.365, 16.94], [-4.59, 5.371, 16.943], [-1.559, 3.442, 16.954], [-7.63, 1.503, 16.935], [-6.123, 3.446, 16.948], [-3.073, 1.505, 16.949], [-8.387, 3.432, 18.207], [-3.831, 3.442, 18.215], [-0.792, 1.501, 18.242], [-6.869, 5.38, 18.213], [-5.355, 1.515, 18.24], [-2.311, 5.378, 18.221], [-7.625, 1.506, 19.52], [-3.069, 1.509, 19.511], [-0.024, 5.371, 19.492], [-6.108, 3.454, 19.525], [-4.588, 5.385, 19.49], [-1.548, 3.445, 19.517], [-6.862, 5.384, 20.798], [-2.304, 5.383, 20.783], [-8.369, 3.441, 20.784], [-5.355, 1.522, 20.792], [-3.819, 3.446, 20.778], [-0.787, 1.516, 20.788]]}}], "notes_on_the_results": {"notes": ["at electron barriers under 0.31 eV the Fermi level is inside r²SCAN's own conduction band, whose electrons may hold the barrier up", "the valence edge is the highest level on the k-mesh, without spin–orbit coupling, so the gap and the hole barrier may be a little over this method's converged values"]}, "run_times": ["structure search with the learned potential PET-MAD, 3 runs (180 to 190 atoms): 824 to 872 s each on 16 vCPUs (AMD EPYC).", "r²SCAN relaxation, 3 runs (180 to 190 atoms): 386 to 475 s each on 16 vCPUs (AMD EPYC).", "r²SCAN single point (190 atoms): 1,581 s on 16 vCPUs (AMD EPYC).", "r²SCAN single point, 2 runs (180 to 190 atoms): 402 to 615 s each on 16 vCPUs (AMD EPYC, Intel Xeon)."]}